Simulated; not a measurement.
{"molecule": "MoCl3I", "what": "The cross section and rate for the ionisation of trichloroiodomolybdenum by electrons, with its polarisability, in the gas", "formula": "Cl3IMo", "about": "Each species is calculated as one molecule in vacuum, in its lowest form found. Molecules are chosen to fill series, and some have never been made.", "series": ["The ions of MCl3I, in the gas", "The ions of MoCl3X, in the gas", "The ions of MoClₙI, in the gas", "The ions of MoCl₄₋ₙIₙ, in the gas"], "method": {"structure": "The lowest form found of the neutral, a triplet, from starts that the learned potential OrbMol-v2 proposed. It was relaxed in ωB97X-D3(BJ), in PySCF.", "cross_section": "The binary-encounter-Bethe (BEB) model of Kim and Rudd (Phys. Rev. A 50, 3954), a formula with no fitted constant, on the binding and kinetic energies of Hartree–Fock orbitals from PySCF 2.15.1. Those are in def2-TZVP. The level with the largest share (50%) of the orbital that ωB97X-D3(BJ)'s ion lacks is moved to ωB97M-V's vertical ionisation energy, as is any that lies above that, and the others keep Hartree–Fock's energies, which are often too deep. The rates depend strongly on those levels, so they're rougher than the peak. It's the total over all the ions that a collision gives, but leaves out excitation followed by autoionisation. Orbitals of like energies are listed together. Atoms beyond Ne have that basis uncontracted, and SBKJC core potentials, after Huo and Kim (Chem. Phys. Lett. 319, 576). Ionisation from those cores is left out.", "on_G₀W₀'s_levels": "The same sum, on ωB97X-D3(BJ)'s orbitals in that basis, with their binding energies from PySCF's G₀W₀ (density-fitted, by analytic continuation), and with no level moved. Each estimates a band of the photoelectron spectrum, without spin–orbit coupling, though beyond about 20 eV a real band often breaks up into satellites. Levels that DFT puts deeper than 40 eV only keep DFT's energies, and are marked so. A level's make-up is Löwdin's, in the free atoms' orbitals. Each spin has levels of its own, which only roughly stand for the ion's multiplets.", "dipole_and_polarisability": "ωB97M-V without its VV10 term, in PySCF, with all electrons in x2c-TZVPPall and diffuse functions. The polarisability is the electronic part alone, from the dipole in small static fields."}, "checks_against_measurements": ["On 1 measured peak cross section of a transition metal's compound, BEB on Hartree–Fock's levels is off by 0.30 Å² (2.0%), but that is too few to judge. BEB on G₀W₀'s levels is off by 9.7%.", "The rates, and the cross sections away from the peak, aren't checked.", "On 23 measured first photoelectron bands of transition metals' compounds (mostly closed shells), G₀W₀ is off by a mean of 0.25 eV (2.6%) and at most 0.7 eV, which passes the limit of 5% that was set beforehand. Their deeper levels aren't checked.", "On 16 measured polarisabilities (of hydrides, halides, three metallocenes and OsO4), ωB97M-V is off by a mean of 0.31 Å³ (3.6%), which passes the limit of 6% that was set beforehand, as do its trends. It had no case like this one, so this counts as unchecked."], "doubts": ["Some of these results are doubtful; see the notes after them."], "vertical_ionisation_energy_eV": {"ωB97M-V": 8.79, "PBE0-D3(BJ)": 8.57, "r²SCAN-D4": 8.3, "B2GP-PLYP-D3(BJ)": 8.21, "CCSD(T)": 8.44}, "Hartree–Fock_orbitals_[binding_eV,kinetic_eV,electrons]": [[10.5, 22.8, 2, "moved to the ionisation energy"], [10.9, 14.8, 2], [12.1, 32.6, 2], [12.7, 19.1, 1], [12.8, 21.7, 1], [12.9, 24.0, 1], [13.1, 24.1, 1], [13.5, 22.2, 2], [13.8, 22.6, 3], [14.1, 22.6, 3], [15.2, 28.7, 5], [15.3, 24.9, 1], [16.8, 41.6, 2], [24.8, 11.4, 2], [30.0, 16.1, 6], [52.4, 50.4, 3], [56.4, 50.1, 3], [84.3, 33.2, 1], [87.5, 32.9, 1]], "BEB_cross_section_Å²": {"10 eV": 0.268, "12 eV": 0.884, "15 eV": 2.83, "20 eV": 7.33, "30 eV": 12.9, "50 eV": 17.1, "70 eV": 17.7, "100 eV": 16.9, "200 eV": 13.0, "500 eV": 7.48, "1000 eV": 4.49}, "its_peak": {"eV": 68, "Å²": 17.7}, "BEB_rate_coefficient_for_Maxwellian_electrons_m³_per_s": {"kT = 2 eV": {"value": 5.4e-16, "with_the_methods'_highest_and_lowest_ionisation_energies": [5.4e-16, 6.9e-16]}, "kT = 3 eV": {"value": 4.1e-15, "with_the_methods'_highest_and_lowest_ionisation_energies": [4.1e-15, 4.8e-15]}, "kT = 5 eV": {"value": 2.6e-14, "with_the_methods'_highest_and_lowest_ionisation_energies": [2.6e-14, 2.8e-14]}, "kT = 10 eV": {"value": 1.3e-13, "with_the_methods'_highest_and_lowest_ionisation_energies": [1.3e-13, 1.4e-13]}}, "on_G₀W₀'s_levels": {"G₀W₀_levels_[binding_eV,kinetic_eV,electrons,make-up]": [[8.9, 41.2, 2, "39% Mo 4d, 34% I 5p"], [10.3, 15.9, 2, "81% I 5p"], [10.7, 22.0, 2, "55% I 5p, 34% Cl 3p"], [11.9, 20.7, 2, "68% I 5p"], [12.0, 24.4, 2, "100% Cl 3p"], [12.5, 22.5, 4, "90% Cl 3p"], [12.7, 23.1, 1, "82% Cl 3p"], [13.0, 23.6, 3, "80% Cl 3p"], [13.8, 30.8, 6, "62% Cl 3p, 34% Mo 4d"], [14.0, 26.0, 2, "82% Cl 3p"], [21.4, 11.6, 2, "91% I 5s"], [25.1, 16.2, 6, "90% Cl 3s"], [47.2, 50.1, 3, "98% Mo 4p", "DFT's"], [48.8, 50.1, 3, "98% Mo 4p", "DFT's"], [75.2, 33.2, 2, "98% Mo 4s", "DFT's"]], "BEB_cross_section_Å²": {"10 eV": 0.162, "12 eV": 0.957, "15 eV": 3.97, "20 eV": 9.16, "30 eV": 15.5, "50 eV": 19.9, "70 eV": 20.4, "100 eV": 19.3, "200 eV": 14.7, "500 eV": 8.39, "1000 eV": 5.02}, "its_peak": {"eV": 65, "Å²": 20.4}, "BEB_rate_coefficient_for_Maxwellian_electrons_m³_per_s": {"kT = 2 eV": 6.3e-16, "kT = 3 eV": 5.1e-15, "kT = 5 eV": 3.2e-14, "kT = 10 eV": 1.6e-13}, "agreement": "Its first level, at 8.91 eV, is within 1% of ωB97M-V's vertical ionisation energy without its spin–orbit shift. Its peak is 15% above that on Hartree–Fock's levels, and its rate at kT = 3 eV is 24% above theirs."}, "in_ωB97M-V": {"dipole_moment_D": 0.23, "mean_polarisability_Å³": 18.6}, "atoms_in_ωB97X-D3(BJ)_Å": "Mo 0.000 0.000 0.000; Cl 0.887 -1.773 -0.999; Cl 1.178 1.839 -0.401; Cl -0.273 -0.337 2.177; I -2.308 0.360 -1.002", "notes_on_the_results": {"doubts": ["ωB97M-V is 0.35 eV from CCSD(T) for the vertical ionisation energy, so the main value is unsure."]}, "run_times": ["ωB97X-D3(BJ) relaxations of a neutral species, with its vibrations, and its single points in four functionals and with spin–orbit coupling, and its ions at that structure, its Hartree–Fock orbitals and its dipole in small fields, in PySCF (5 atoms): 1,342 s on 8 vCPUs (AMD EPYC).", "ωB97X-D3(BJ) single points of a neutral and its cation, with the neutral's Hartree–Fock orbitals and G0W0 levels, in PySCF (5 atoms): 270 s on 4 vCPUs (Intel Xeon)."]}